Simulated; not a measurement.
{"formula": "Ru2HfSi", "space_group": "Fm-3m", "property": "point defect", "of": {"defect": "In on Si's site"}, "method": {"name": "r²SCAN supercell at one k-point, searched from several starting structures in PBEsol, corrected for its size, and set against HSE06's band edges", "program": "VASP 6.6.1, with our DFT code for the band edges and the permittivity, and pydefect 0.10.1 for the correction", "known_error": "Twenty-four acceptors' levels were 0.26 eV from measured ones on average, and mostly too deep; formation energies were 0.5 eV off for Schottky and Frenkel pairs, nearly all in halides, and a like calculation of neutral oxygen vacancies was 0.8 eV off."}, "notes": ["Charges from +1 to −1 were calculated, in a supercell of 52 atoms whose images lie 9.7 Å apart. There, at one mean-value k-point, away from Γ, VASP relaxed eight defect structures with PBEsol, and then, with r²SCAN, the best at each charge that the defect held. A relaxation stops, often at its first step in the second functional, once it is predicted to gain under 4 meV more in the first or 8 meV in the second, and that gain is counted. One that runs out of steps may have up to 50 meV left. The size correction (after Kumagai and Oba) uses a static permittivity of 54. Across a direct gap of only 0.43 eV that permittivity may be too large, and so the correction too small.", "This method can miss carriers that trap themselves on low-spin Co in its oxides, so it may miss one on Ru here, and a shallow level may in truth be deep.", "Only the nearest neighbours are listed, so longer bonds may be left out.", "The remaining notes are on the crystal's structure and ground state.", "In an intermetallic compound, boride, carbide or silicide of a transition metal, the gap in r²SCAN can be too wide as well as too narrow."], "caution": "Some of these results are doubtful; see the notes after them.", "structure": {"cell": {"a": 6.146}, "sites": [["Ru", "8c", 0.25, 0.25, 0.25], ["Hf", "4a", 0, 0, 0], ["Si", "4b", 0.5, 0.5, 0.5]], "relaxed_in": "r²SCAN", "starting_structure": "a calculated one from the Open Quantum Materials Database"}, "values": {"host_band_gap_eV": 0.84, "stable_charges": [0, -1], "transition_levels": [{"charges": "0/-1", "above_valence_band_eV": 0.0, "below_conduction_band_eV": 0.84, "kind": "shallow acceptor"}], "formation_energy_with_fermi_level_at_valence_band_top_eV": {"0": -0.12, "-1": -0.12}, "formation_energy_with_fermi_level_in_mid_gap_eV": -0.54, "growth_for_these_energies": {"favours_the_defect": "most", "chemical_potentials_from_elements_at_0_K_eV": {"In": -0.32, "Si": -1.58}, "in_equilibrium_with": ["elemental Ru", "solid RuIn₃ from the Materials Project", "solid Hf₃Ru₄In from Alexandria"]}}, "ground_state": {"method": "r²SCAN", "program": "our DFT code", "energy_above_hull_meV_per_atom": 0, "magnetic_order": "none"}, "notes_on_the_results": {"notes": ["Its formation energy is below zero at every Fermi level, so either the crystal takes up this defect in bulk, or a competing phase that would limit it isn't listed.", "Aligned by the mean electrostatic potential, HSE06's valence-band top lies 0.17 eV below r²SCAN's, and its conduction-band bottom 0.32 eV above r²SCAN's, whose gap is 0.35 eV with the supercell's settings. These values leave out spin–orbit coupling, which narrows the ground state's gap by 0.04 eV. Unless it is said below, a deep level stays put while those edges move, so its depth changes by that edge's shift.", "The level (0/−1) is shallow: no deeper state of its hole was found by a search that began in PBEsol, and a hydrogen-like model with a calculated band mass of 0.22 free-electron masses binds it by under 0.01 eV.", "At a charge of −1, it has 8 Ru at 2.74 Å and 6 Hf at 3.08 Å, where Si had 8 Ru at 2.66 Å and 6 Hf at 3.07 Å."]}, "run_times": {"this_property": ["Our DFT code, r²SCAN single point (4 atoms, 6×6×6 k-mesh): 5 s on 4 vCPUs (Intel Xeon).", "Our DFT code, HSE06 single point (4 atoms, 6×6×6 k-mesh): 8 s on 16 vCPUs (Intel Xeon).", "Our DFT code, r²SCAN single point with band energies (4 atoms, 7×7×7 k-mesh, bands at 4 k-points): 5 s on 4 vCPUs (Intel Xeon).", "Our DFT code, r²SCAN DFPT Γ-point phonons, permittivity and Born charges with their ground state (4 atoms, 9×9×9 k-mesh, 14×14×14 k-mesh for the density and further k-points of its own for the field's response): 35 s on 4 vCPUs (AMD EPYC).", "pydefect, finite-size charge corrections, 7 runs: 2 to 3 s each on 4 vCPUs (AMD EPYC), summing to 19 s.", "Its runs, timed or not, include those on the perfect crystal, and any on an element, but not those behind its hull of competing phases."]}}